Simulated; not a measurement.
{"formula": "RbScS2", "space_group": "R-3m", "property": "effective masses", "method": {"name": "r²SCAN without spin–orbit coupling or phonons, as the bare bands' conductivity masses, averaged over each edge's carriers at 300 K", "program": "The DFT code and BoltzTraP2 26.3.1", "known_error": "In our tests against HSE06 with spin–orbit coupling, r²SCAN's mean masses were 8% off for the electrons of 12 semiconductors and 13% off for the holes of nine, which were mostly too light."}, "notes": ["A carrier's mass is the harmonic mean over directions.", "The distance to the next band is the least at one k-point, among the states within 0.1 eV of the edge.", "Spin–orbit coupling splits a degenerate valence top, and can make the holes' density-of-states mass lighter.", "Coordinates of k are in the reciprocal axes of the conventional cell.", "The remaining notes are on the crystal's structure and ground state.", "The gap in r²SCAN is typically 20 to 30% too narrow, by our tests."], "values": {"electron_mass_mₑ": 0.72, "electron_masses_by_direction_mₑ": {"in the ab plane": 0.64, "along c": 0.97}, "electron_density_of_states_mass_mₑ": 1.8, "effective_density_of_conduction_states_at_300_K_per_cm3": 6.1e+19, "conduction_bottom_at": "zone-boundary point k = (0, 0.5, 1)", "distance_to_the_next_conduction_band_eV": 1.51, "hole_mass_mₑ": 0.77, "hole_masses_by_direction_mₑ": {"in the ab plane": 0.54, "along c": 5.7}, "hole_density_of_states_mass_mₑ": 1.7, "effective_density_of_valence_states_at_300_K_per_cm3": 5.5e+19, "valence_top_at": "Γ", "distance_to_the_next_valence_band_eV": 0.0}, "structure": {"cell": {"a": 3.85, "c": 22.754}, "sites": [["Rb", "3a", 0, 0, 0], ["Sc", "3b", 0, 0, 0.5], ["S", "6c", 0, 0, 0.2278]], "relaxed_in": "r²SCAN", "starting_structure": "a measured one from the Crystallography Open Database"}, "ground_state": {"method": "r²SCAN", "program": "dft", "energy_above_hull_meV_per_atom": 0, "magnetic_order": "none"}, "notes_on_the_results": {"notes": ["Two bands meet at the valence top."]}, "run_times": {"this_property": ["r²SCAN single point with band energies, 6 runs (4 atoms, 100 k-points): from 4 s (bands at 66 k-points) to 9 s (bands at 320 k-points) on 4 vCPUs (AMD EPYC), summing to 37 s.", "BoltzTraP2, band interpolation and Boltzmann transport (4 atoms, 4 bands, 733 irreducible k-points): 45 s on 4 vCPUs (AMD EPYC).", "Together these used 5.5 vCPU-minutes."]}}